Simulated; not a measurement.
{"property": "migration barrier of a dopant or an impurity", "host": "HfSiO4", "host_structure": "zircon-type", "guest": "Zr", "defect": "interstitial Zr", "charge": 2, "unpaired_electrons": 0, "choice_of_charge": "A rough first look in r²SCAN tried the charges +4, +3 and +2. This one was taken as the lowest of those over part of the gap. It needn't be the stable one at a given Fermi level.", "definition": "The highest point of the lowest path that was found on which the guest can travel without end in at least one direction, counted from the defect's lowest form (a form is a relaxed local minimum), at a fixed charge and spin. As for diffusion in equilibrium, the path needn't pass through that form, though a guest that starts there has to get out of it first. The guest may take a host atom's site while that atom stays beside it (within 3.3 Å for the lowest form, unless the path has a lower one, and about 4.7 Å on the way, or 0.3 Å more in the larger cell). It leaves out the energy to form the defect, and any trapping at others.", "method": "Plane-wave PAW DFT in our DFT code, on the host's r²SCAN lattice, with the supercell fixed and all atoms free. Forms were relaxed from many starts and joined by climbing-image elastic bands, in r²SCAN at 420 eV, in 96 sites with one mean-value k-point. The search then went on from its low forms and hops in 324 sites with the Γ point. In all it took 127 relaxations and 114 bands in r²SCAN. r²SCAN's barrier is from single points on the deciding structures, at 520 eV with one mean-value k-point. HSE06's adds to each of those the change from r²SCAN to HSE06 in the 96-site cell, where both relaxed the forms and the bands. HSE06 had no search of its own. The barrier has no spin polarisation. Single points at 420 eV, with the searches' k-points, then tested the lowest form and the highest saddle against r²SCAN's triplet and, if that lay under 2.5 eV above, against a start with opposite spins. Warnings about magnetism can come from those. A charged cell has a uniform background, and no correction, which would nearly cancel in a barrier. There is no zero-point, thermal, spin–orbit or added dispersion term.", "known_errors": "Against measured barriers of interstitials, r²SCAN missed 13 in covalent semiconductors, mostly silicon, by 0.11 eV on average (at worst 0.75 too low); 5 of H, Li and He in TiO₂, SnO₂ and In₂O₃ by 0.42 eV on average (at worst 1.15 too low); and 10 loosely measured ones, most in nitrides, by 0.43 eV on average (at worst 1.15 too low). HSE06 did about as well. None was of a halogen or in HfO₂, ZrO₂ or Al₂O₃, and a measured barrier can include trapping or be along a harder direction. The search can miss a lower form or path. A second one, with other random starts and twice the effort, moved 3 of 97 barriers by over 0.1 eV. VASP, on the same structures, came within 0.02 eV of 18 r²SCAN barriers of closed-shell defects in hosts with a gap, on average, and 0.11 at worst.", "migration_barrier_eV": {"r2SCAN": 0.3, "HSE06": 0.27}, "r2SCAN_barrier_is_for_travel": "along [0 0 1]", "directions": {"about": "These are r²SCAN's as relaxed, and those by extent count from form A. Directions and planes are in the conventional cell, and stand for their equivalents, which together may span more dimensions than one path does. All but the lowest had a lighter search, and so are upper bounds.", "r2SCAN_barriers_by_extent_of_travel_eV": {"along [0 0 1]": 0.3, "in all three dimensions": 2.34}}, "path": {"about": "Structures and energies here are r²SCAN's as relaxed, before the final single points, and energies count from form A. A letter stands for all of a form's copies by symmetry, and a hop may be taken either way. Up to five of the lowest forms are listed, with those on the path. Other atoms than those named may lie well off their sites.", "forms": {"A": {"r2SCAN_energy_eV": 0.0, "is": "Zr between the sites. Nearest to the guest are 7 O at 2.11 to 2.49 Å and 1 Si at 2.63 Å."}, "B": {"r2SCAN_energy_eV": 0.26, "is": "Zr 0.3 Å from a site of Hf, with a displaced Hf atom 2.6 Å from it. Nearest to the guest are 8 O at 2.05 to 2.46 Å."}, "C": {"r2SCAN_energy_eV": 0.33, "is": "Zr on a site of Hf, with a displaced Hf atom 2.8 Å from it. Nearest to the guest are 8 O at 2.08 to 2.37 Å."}, "D": {"r2SCAN_energy_eV": 1.38, "is": "Zr between the sites, with a displaced Si atom 2.5 Å from it. Nearest to the guest are 5 O at 1.92 to 2.39 Å."}, "E": {"r2SCAN_energy_eV": 2.04, "is": "Zr between the sites. Nearest to the guest are 6 O at 1.95 to 2.33 Å and 1 Si at 2.36 Å."}}, "hops": [{"hop": 1, "between": ["A", "A"], "largest_moves": "Zr by 1.1 Å", "r2SCAN_energies_along_it_eV": [0.0, 0.13, 0.3, 0.13, 0.0], "is_the_highest": true}, {"hop": 2, "between": ["A", "A"], "largest_moves": "Zr by 0.5 Å, O by 0.4 Å and O by 0.4 Å", "r2SCAN_energies_along_it_eV": [0.0, 0.04, 0.05, 0.04, 0.0]}], "a_sequence_of_hops_that_repeats": [1, 2], "at_the_highest_saddle": "Nearest to the guest are 6 O at 2.14 to 2.21 Å and 2 Si at 2.62 Å."}, "other_spins_with_energies_over_this_lowest_form": [{"unpaired_electrons": 2, "lowest_form_eV": {"r2SCAN_in_the_smaller_cell": 0.41}, "top_of_its_path_eV": {"r2SCAN_in_the_smaller_cell": 0.64}}], "r2SCAN_as_relaxed_by_sites_in_the_supercell_eV": {"96": 0.29, "324": 0.3, "96, for the larger cell's form and saddle": 0.29}, "structures": {"about": "The cells are the host's r²SCAN ones. The atoms are those within 4.5 Å of the guest, in Å from it, as r²SCAN relaxed them. The saddle needn't lie beside the lowest form.", "space_group": "I4_1/amd (141)", "conventional_cell_ang": [[6.582, 0.0, 0.0], [0.0, 6.582, 0.0], [0.0, 0.0, 5.971]], "supercell_ang": [[-9.872, 9.872, 8.957], [9.872, -9.872, 8.957], [9.872, 9.872, -8.957]], "lowest_form": ["Zr 0.00 0.00 0.00", "O 1.91 -0.57 -0.67", "O -0.39 2.05 0.30", "O -1.70 -0.58 -1.17", "O -0.39 -1.99 0.73", "O 1.66 0.42 1.60", "O -1.36 0.28 1.91", "O 0.52 1.45 -1.96", "Si -1.75 -1.95 -0.22", "Hf 1.95 1.83 -0.19", "Si -1.66 1.77 1.29", "Hf 1.83 -1.83 1.32", "Hf -1.67 1.70 -1.75", "Si 1.81 -1.82 -1.73", "O 0.48 -1.71 -2.66", "O -2.82 1.69 0.17", "O -2.85 -1.86 0.92", "O 1.80 -2.99 -0.62", "O 0.51 -1.70 3.13", "Si 1.71 1.60 2.76", "Hf -1.59 -1.76 2.78", "O -1.70 -3.03 -1.38", "O 1.83 2.86 1.73", "Si 1.70 1.55 -3.14", "O -1.56 0.37 -3.56", "O 2.96 1.66 -2.12", "Hf -1.59 -1.75 -3.24", "O -1.71 2.80 2.49", "O 0.47 1.60 3.81", "O 1.73 3.78 -0.62", "O 3.92 1.58 0.21", "O -1.61 3.73 -1.33", "O 3.85 -1.73 0.89", "O 2.96 -1.78 -2.83"], "highest_saddle": ["Zr 0.00 0.00 0.00", "O -2.09 -0.34 0.27", "O 2.09 -0.34 -0.27", "O 0.47 -1.39 1.57", "O -0.47 -1.39 -1.57", "O 0.43 1.81 1.18", "O -0.43 1.81 -1.18", "Si -1.91 -1.64 -0.74", "Si 1.91 -1.64 0.74", "Hf -1.82 1.93 0.78", "Hf 1.82 1.93 -0.78", "O 1.62 0.55 -2.59", "O -1.62 0.55 2.59", "Hf 1.77 -1.57 -2.29", "Hf -1.77 -1.57 2.29", "O 1.75 -2.77 -0.38", "O -1.75 -2.77 0.38", "Si -1.68 1.81 -2.25", "Si 1.68 1.81 2.25", "O -2.89 1.86 -1.17", "O 2.89 1.86 1.17", "O -1.68 0.55 -3.27", "O 1.68 0.55 3.27", "O -2.93 -1.65 -1.93", "O 2.93 -1.65 1.93", "O -1.65 3.92 0.34", "O 1.65 3.92 -0.34", "O 1.70 3.00 -2.67", "O -1.70 3.00 2.67", "O 0.42 -1.51 -4.08", "O -0.42 -1.51 4.08", "O -3.82 1.80 1.17", "O 3.82 1.80 -1.17", "Si 1.64 1.75 -3.72", "Si -1.64 1.75 3.72", "Hf -1.70 -1.51 -3.80", "Hf 1.70 -1.51 3.80", "O -3.78 -1.55 1.86", "O 3.78 -1.55 -1.86"]}, "warnings_in_any_run_including_those_set_aside": {"cutoff_below_recommended": "The cutoff of 420 eV is below the recommended 500 eV.", "changed_orbitals": "An atom's p, d or f electrons moved to other orbitals or atoms between two SCF runs.", "neb_electronic_states": "The barrier may be based on energies from two different electronic states.", "neb_end_point": "The first end point is at least 0.075 eV higher than another geometry on the same side of the energy maximum, so the barrier from this end point is underestimated.", "barrier_in_doubt": "The path is highest at an end point, so it has no barrier, to the accuracy of force_tolerance.", "lost_moment": "An atom or the cell lost its initial magnetic moment.", "changed_spin": "The magnetic moment of an atom or the cell changed by 0.4 Bohr magnetons between two SCF runs."}, "run_times": ["a first look at one charge, with several r²SCAN relaxations side by side, in our DFT code (97 atoms): 695 s on 16 vCPUs (AMD EPYC).", "a stretch of the search, which is many r²SCAN relaxations and elastic bands, in our DFT code, 6 runs (97 to 325 atoms): 1,068 to 6,465 s each on 16 vCPUs (AMD EPYC, Intel Xeon).", "r²SCAN single point, in our DFT code, 6 runs (97 atoms): 12 to 29 s each on 16 vCPUs (AMD EPYC, Intel Xeon).", "r²SCAN single point, at the higher cutoff and on the finer mesh, in our DFT code, 2 runs (325 atoms): 144 to 148 s each on 16 vCPUs (AMD EPYC).", "relaxations in r²SCAN and then in HSE06, in our DFT code (97 atoms): 104 s on 16 vCPUs (AMD EPYC).", "elastic bands in r²SCAN and then in HSE06, with their ends' relaxations, in our DFT code (97 atoms): 327 s on 16 vCPUs (AMD EPYC).", "HSE06 single point, in our DFT code (97 atoms): 71 s on 16 vCPUs (AMD EPYC).", "r²SCAN single points that test a closed shell against spin-polarised states, in our DFT code (325 atoms): 774 s on 16 vCPUs (AMD EPYC).", "r²SCAN and HSE06 single points that test a closed shell against spin-polarised states, in our DFT code, 2 runs (97 atoms): 540 to 566 s each on 16 vCPUs (AMD EPYC)."]}